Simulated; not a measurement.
{"title": "HCl turning NH₂ into NH₃, on bare tetragonal W₂N(001), of the β-Mo₂N type (after 2 HCl)", "sort": "an anion's removal by an acid", "process": "chemical etching, by neutral molecules or atoms in a vacuum, with no ions, light or solvent", "equation": "*W + *NH₂ + HCl(g) → *W–Cl + NH₃(g)", "notation": "A star marks an atom that is bound to the rest of the solid, a dot a dangling bond, and (g) one molecule or atom in the gas. A cation is written with every halogen that touches it, shared ones included, and without its other anions, so that isn't its valence.", "surface": "bare tetragonal W₂N(001), of the β-Mo₂N type. The surface had already been through *W + *N + HCl(g) → *W–Cl + *N–H. Then came *W + *NH + HCl(g) → *W–Cl + *NH–H. Each earlier step gave the lowest such product that a search found, whatever its barrier.", "molecules": ["HCl, hydrogen chloride"], "series": [{"series": "A molecule parts over two of the surface's atoms (the etchant: HCl; the proton's relay: none; the earlier steps: 2 × HCl on one anion; the atoms to which its halves are drawn: a cation and NH₂)", "what_changes": "the surface and its site", "here": "bare tetragonal W₂N(001), of the β-Mo₂N type; W and NH₂"}, {"series": "A molecule parts over two of the surface's atoms (the etchant: HX; the proton's relay: none; the surface: bare tetragonal W₂N(001), of the β-Mo₂N type; the earlier steps: 2 × HX on one N; the atoms to which its halves are drawn: W and NH₂)", "what_changes": "the halogen X", "here": "Cl"}], "method": {"slab": "The slab was cut from the bulk crystal, with 4 atomic layers. The lowest 2 are held at the bulk's places. The best arrangements from annealing with the learned potential PET-MAD-S were at most 0.01 eV lower in DFT. For this record DFT relaxed all but the 48 held atoms of the slab's 100 (W₆₄N₃₂H₂Cl₂), in a periodic cell of 12.10 by 12.10 Å at 90° (1.46 nm²) that is 22.5 Å high.", "dft": "Plane-wave PAW DFT, with a cutoff of 510 eV (around which the plane waves fade out), a 3×3 mesh of k-points centred on Γ, Gaussian smearing of 0.2 eV and a dipole correction. Each gas is one molecule in a box, at the same cutoff. Structures were converged on r²SCAN+rVV10's own forces, to 0.03 eV/Å unless a doubt says otherwise, by our optimiser, in which a learned potential only chooses the next point. Each energy is then a single point with a search for lower electronic states, magnetic ones included. The values in rev-vdW-DF2 and RPBE are such single points on r²SCAN+rVV10's structures, and not those methods' own minima or saddles. RPBE has no dispersion term, so can put a state that dispersion binds, as it does a large adsorbed molecule, far too high.", "search": "Paths were searched with the potential PET-MAD (PET-MAD-S 1.6, learned from r²SCAN without spin), with D3(BJ) added. From 6 choices of reacting atoms it relaxed 304 poses with the bonds half made, tried to climb from 22 of them to saddles, and drove the bonds from 78 other starts, and found 3 paths, repeats included. The choices were of these sorts: over two bonded atoms; over two atoms that aren't bonded. 3 of the lowest paths were then tried in DFT. A path, or another reaction altogether, may exist. Beside those counts, a second search from 30 new starts, with another learned potential, offered DFT two further paths. The lowest product was also sought by a second search, from new starts.", "zero_point_terms": "They are harmonic, from the vibrations of 15 atoms at and around the reacting bonds, with all the others held.", "warnings": "The optimiser's points go through the program's interface for dynamics, which can warn of a trajectory's energy whenever the search jumps to an unrelated structure. A real change of electronic state at a given structure shows against its single point, and is then listed as a doubt."}, "known_errors": ["This sort of step hasn't been checked against measurements. Where 17 saddles from the same search were set against experiments, mostly for small molecules on silicon and metals, r²SCAN+rVV10's energy from the gas was off by 0.38 eV on average (70% of their mean size), and too low in 16. In a related check of 14 measured bonds of H, O, Cl and I atoms to metals, r²SCAN+rVV10 overbound by a mean 12% (28% in the four with a halogen), where RPBE erred by 5%.", "In a random 44 steps with a whole barrier, a harder search from another seed moved that by a mean 0.04 eV (3%), and lowered no highest saddle by over 0.05 eV, but in two it found only a barrier 0.3 or 0.5 eV (5 or 48%) higher. Of eight with a partial or stray path, it lowered one by 1.05 eV (75% of those barriers' mean). Of 11 with no barrier, it gave a saddle in one. ", "Energies are electronic ones, extrapolated to no smearing, with no zero-point, thermal or entropy terms and no spin–orbit coupling. They hold for this slab and coverage, and the slab's size wasn't varied for this case.", "A surface that earlier steps prepared may not be in its lowest form. "], "doubts": ["This ordered crystal is a model of the cubic phase, whose N atoms are disordered.", "Some of these results are doubtful; see the notes after them."], "reacting_bonds": {"mechanism_searched": "The molecule's Cl goes to W. Its H goes to NH₂, which leaves as NH₃.", "where_the_product's_search_began": "over two bonded atoms", "bonds_to_form": ["W93–Cl101", "N81–H102"], "bonds_to_break": ["Cl101–H102"], "bonds_free_to_break_or_stay": ["N81–W80", "N81–W93"]}, "outcome": "No path for this step was found, so the barrier is unknown. The search ended thus: “The search hadn't ended after 164 DFT calculations.” The product is the lowest that a separate search with the potential found, relaxed by DFT.", "values": [{"quantity": "barrier", "definition": "No path was found.", "eV": null}, {"quantity": "adsorption energy", "definition": "The energy of the adsorbed complex less that of the reactants apart. It's negative where the gas binds, before it reacts. Only places near the reacting sites were searched.", "eV": {"r²SCAN+rVV10": -0.32, "rev-vdW-DF2": -0.25, "RPBE": 0.03}, "agreement": "The slab's 2 methods with dispersion agree on the sign, and span 0.07 eV, or 22% of r²SCAN+rVV10's value.", "zero_point_term_to_add_eV": {"r²SCAN+rVV10": 0.04}}, {"quantity": "reaction energy", "definition": "The energy of the products apart less that of the reactants apart. It's negative where the step releases energy.", "eV": {"r²SCAN+rVV10": -0.43, "rev-vdW-DF2": -0.37, "RPBE": -0.41}, "agreement": "The slab's 2 methods with dispersion agree on the sign, and span 0.06 eV, or 14% of r²SCAN+rVV10's value. RPBE, without dispersion, has the same sign as r²SCAN+rVV10.", "zero_point_term_to_add_eV": {"r²SCAN+rVV10": 0.05}}], "notes": ["In rev-vdW-DF2 the atoms' moments differ much from r²SCAN+rVV10's in the surface before the step, the adsorbed complex and the surface after the step.", "In RPBE the atoms' moments differ much from r²SCAN+rVV10's in the surface before the step, the adsorbed complex and the surface after the step."], "states": {"about": "All of these are r²SCAN+rVV10's, unless a key names another method. An atom's number is its place in the cell, and a bonded neighbour is any atom within about 1.3 times the sum of the covalent radii, which at a saddle can be a mere contact. Energies count from the surface before the step, with any arriving gas far away. Stiff vibrations are the harmonic ones above 1300 cm⁻¹, of the atoms around the reacting bonds alone. Atoms' moments are Hirshfeld's. Where a molecule has no bound empty level, its LUMO is a state of its box. A d band's centre is taken from 10 eV below the Fermi level to 5 eV above. The dipole is the whole cell's, and is positive where its positive end is on top.", "in_order": [{"state": "the surface before the step", "is": "a minimum", "lengths_Å": {"N81–W80": 2.17, "N81–W93": 2.16}, "stiff_vibrations_per_cm": [1519, 3394, 3506], "bonded_neighbours_Å": {"W80": "N81 2.17, N84 2.31, W56 2.62, W72 2.68, W65 2.75, W94 3.13", "N81": "H98 1.02, H100 1.02, W93 2.16, W80 2.17", "W93": "N64 2.02, N88 2.11, N81 2.16, W77 3.19"}, "bader_charges_e": {"W80": 0.64, "N81": -1.32, "W93": 1.12}, "moments_muB": {"cell": 0.2, "W80": -0.01, "N81": 0.0, "W93": 0.02}, "work_function_eV": 3.96, "d_band_centres_from_the_fermi_level_eV": {"W80": -0.38, "W93": -0.53}, "cell's_moment_by_method_muB": {"r²SCAN+rVV10": 0.2, "rev-vdW-DF2": 0.0, "RPBE": 0.0}, "dipole_e_Å": 0.36}, {"state": "the arriving gas", "is": "a molecule of HCl", "lengths_Å": {"Cl101–H102": 1.28}, "stiff_vibrations_per_cm": [2972], "bonded_neighbours_Å": {"Cl101": "H102 1.28", "H102": "Cl101 1.28"}, "bader_charges_e": {"Cl101": -0.29, "H102": 0.29}, "homo_lumo_gap_eV": {"r²SCAN+rVV10": 7.77}}, {"state": "the adsorbed complex", "is": "a minimum off the path, the lowest that was found with the gas whole, which may lie at another site", "energy_eV": -0.32, "lengths_Å": {"Cl101–H102": 1.29, "H102–Cl97": 2.41, "Cl101–W93": 3.94}, "stiff_vibrations_per_cm": [1522, 2779, 3396, 3505], "bonded_neighbours_Å": {"W93": "N64 2.02, N88 2.10, N81 2.16, W77 3.19", "Cl97": "W90 2.56, W76 2.62", "Cl101": "H102 1.29", "H102": "Cl101 1.29"}, "bader_charges_e": {"W93": 1.12, "Cl97": -0.66, "Cl101": -0.35, "H102": 0.32, "sum over the atoms from the gas": -0.02}, "moments_muB": {"cell": 0.17, "W93": 0.02, "Cl97": 0.0, "Cl101": 0.0, "H102": 0.0}, "work_function_eV": 4.11, "dipole_e_Å": 0.24}, {"state": "the surface after the step", "is": "a minimum", "lengths_Å": {"W93–Cl101": 2.46}, "bonded_neighbours_Å": {"W80": "N84 2.29, Cl101 2.53, W56 2.63, W72 2.67, W65 2.71, W94 3.14", "W93": "N64 2.02, N88 2.11, Cl101 2.46, W77 3.21", "Cl101": "W93 2.46, W80 2.53"}, "bader_charges_e": {"W80": 0.52, "W93": 1.03, "Cl101": -0.64}, "moments_muB": {"cell": 0.08, "W80": -0.01, "W93": 0.02, "Cl101": 0.0}, "work_function_eV": 4.21, "cell's_moment_by_method_muB": {"r²SCAN+rVV10": 0.1, "rev-vdW-DF2": 0.0, "RPBE": 0.0}, "dipole_e_Å": 0.17, "other_bonds_since_the_reactants": "W80–Cl101 formed"}, {"state": "the leaving gas", "is": "a molecule of NH₃", "lengths_Å": {"N81–H102": 1.01}, "stiff_vibrations_per_cm": [1669, 1669, 3474, 3591, 3592], "bonded_neighbours_Å": {"N81": "H98 1.01, H102 1.01, H100 1.01", "H102": "N81 1.01"}, "bader_charges_e": {"N81": -1.05, "H102": 0.35}, "homo_lumo_gap_eV": {"r²SCAN+rVV10": 6.23}}]}, "structures": {"about": "Positions in Å of the reacting groups and the atoms that hold them, with the vacuum along +z. The minima and saddles are r²SCAN+rVV10's. The slab is periodic in its plane, so two bonded atoms may be printed a cell apart.", "the surface before the step": "W56 0.01 12.09 10.24; N64 -1.52 10.60 10.08; W65 3.06 12.16 10.31; W72 -0.07 9.01 10.33; W77 -1.41 13.62 11.83; W80 1.42 10.61 11.88; N81 0.02 10.57 13.54; N84 2.97 8.98 12.41; N88 -3.08 9.00 12.39; W93 -1.58 10.45 12.09; W94 1.68 13.72 12.08; H98 0.10 9.77 14.15; H100 0.02 11.42 14.10", "the surface after the step": "W56 0.01 12.10 10.26; N64 -1.51 10.61 10.08; W65 3.06 12.15 10.32; W72 -0.06 9.02 10.33; W77 -1.40 13.63 11.84; W80 1.46 10.60 11.86; N84 2.99 8.98 12.41; N88 -3.11 8.97 12.41; W93 -1.63 10.43 12.08; W94 1.67 13.72 12.08; Cl101 0.01 10.42 13.92"}, "notes_on_the_results": {"doubts": ["One of the potential's lowest adsorbed complexes reacted as DFT relaxed it, by this step or another, so there may be a way with no barrier."]}, "run_times": ["search for the lowest product with the learned potential PET-MAD and D3(BJ), 3 runs (98 to 102 atoms): 169 to 330 s each on 16 vCPUs (Intel Xeon).", "r²SCAN+rVV10 relaxation, with the learned potential PET-MAD choosing the steps (96 atoms): 339 s on 16 vCPUs (AMD EPYC 9755).", "r²SCAN+rVV10 single point, with a search for lower electronic states (96 atoms): 6,359 s on 16 vCPUs (Intel Xeon).", "r²SCAN+rVV10 relaxation of a molecule in the DFT code, with the learned potential PET-MAD choosing the steps, 3 runs (2 to 4 atoms): 11 to 29 s each on 8 vCPUs (AMD EPYC, AMD EPYC 9755).", "r²SCAN+rVV10 single point of a molecule in the DFT code, with a search for lower electronic states, 3 runs (2 to 4 atoms): 14 to 27 s each on 8 vCPUs (AMD EPYC, AMD EPYC 9755).", "r²SCAN+rVV10 relaxation, with the learned potential PET-MAD choosing the steps, 22 runs (98 to 102 atoms): 928 to 11,046 s each on 32 vCPUs (AMD EPYC, AMD EPYC 9755, Intel Xeon, Intel Xeon 6975P-C, Intel Xeon Platinum 8488C).", "r²SCAN+rVV10 single point, with a search for lower electronic states, 22 runs (98 to 102 atoms): 1,007 to 6,663 s each on 32 vCPUs (AMD EPYC, AMD EPYC 9755, Intel Xeon, Intel Xeon 6975P-C).", "relaxations with the learned potential PET-MAD and D3(BJ), 2 runs (98 to 100 atoms): 95 to 222 s each on 8 vCPUs (AMD EPYC, Intel Xeon).", "search for the step's paths with the learned potential PET-MAD and D3(BJ), 2 runs (102 atoms): 6,817 to 11,024 s each on 16 vCPUs (AMD EPYC).", "starts for a second search with the learned potential PET-MAD and D3(BJ), 2 runs (102 atoms): 250 to 324 s each on 8 vCPUs (AMD EPYC).", "searches for saddles and their ends with a learned potential, and not DFT, 2 runs (102 atoms): 62 to 87 s each on one shared H100.", "single points on a second search's paths with the learned potential PET-MAD and D3(BJ), 2 runs (102 atoms): 174 to 208 s each on 4 vCPUs (AMD EPYC, Intel Xeon).", "r²SCAN+rVV10 search for saddles and their ends in the DFT code, with the learned potential PET-MAD choosing the steps, 2 runs (102 atoms): 55,120 to 55,637 s each on 32 vCPUs (AMD EPYC, Intel Xeon 6975P-C).", "first guesses at the step's saddles with the learned potential PET-MAD and D3(BJ) (102 atoms): 191 s on 16 vCPUs (Intel Xeon).", "relaxations with a learned potential, and not DFT (98 atoms): 22 s on one shared H100.", "checks of the proposed structures with the learned potential PET-MAD and D3(BJ) (102 atoms): 36 s on 8 vCPUs (Intel Xeon).", "rev-vdW-DF2 single point of a molecule in the DFT code, with a search for lower electronic states, 2 runs (2 to 4 atoms): 8 to 12 s each on 8 vCPUs (AMD EPYC).", "RPBE single point of a molecule in the DFT code, with a search for lower electronic states, 2 runs (2 to 4 atoms): 5 to 9 s each on 8 vCPUs (AMD EPYC).", "rev-vdW-DF2 single point, with a search for lower electronic states, 4 runs (98 to 102 atoms): 383 to 441 s each on 32 vCPUs (AMD EPYC 9755, Intel Xeon 6975P-C).", "RPBE single point, with a search for lower electronic states, 4 runs (98 to 102 atoms): 571 to 776 s each on 32 vCPUs (AMD EPYC 9755, Intel Xeon 6975P-C).", "r²SCAN+rVV10 force constants by finite differences in the DFT code, 4 runs (98 to 102 atoms): 3,832 to 9,733 s each on 32 vCPUs (AMD EPYC, AMD EPYC 9755, Intel Xeon 6975P-C).", "r²SCAN+rVV10 force constants by finite differences in the DFT code, 2 runs (2 to 4 atoms): 21 to 50 s each on 8 vCPUs (AMD EPYC)."]}